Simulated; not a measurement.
{"formula": "YHfIn6", "space_group": "P4/mmm", "property": "plasma frequency and Fermi velocity", "method": {"name": "r²SCAN", "program": "The DFT code and BoltzTraP2 26.3.1", "known_error": "In our tests on 28 metals, its plasma frequencies missed the measured ones by 13% in the median and were mostly too high, most of all in the magnets Fe and FeSn, at 1.7 and 2.6 times the measured."}, "notes": ["BoltzTraP2 interpolated the bands from 4641 irreducible k-points. The sums over the Fermi surface are at 300 K, without spin–orbit coupling. The plasma frequency is Drude's, unscreened. All electrons are taken to have one mean free path λ, which isn't calculated. Correlations that make electrons heavier are left out."], "values": {"plasma_frequency_eV": 5.15, "rms_fermi_velocity_1e5_m_per_s": 8.47, "resistivity_times_mean_free_path_1e-16_ohm_m2": 17.3, "lowest_plasma_frequency_eV": 5.1, "highest_plasma_frequency_eV": 5.27, "resistivity_times_mean_free_path_along_best_axis_1e-16_ohm_m2": 16.9, "resistivity_times_mean_free_path_along_worst_axis_1e-16_ohm_m2": 17.6}, "structure": {"cell": {"a": 4.547, "c": 9.026}, "sites": [["Y", "1a", 0, 0, 0], ["Hf", "1b", 0, 0, 0.5], ["In", "1c", 0.5, 0.5, 0], ["In", "1d", 0.5, 0.5, 0.5], ["In", "4i", 0, 0.5, 0.2583]], "relaxed_in": "r²SCAN", "starting_structure": "a calculated one from the Alexandria database"}, "ground_state": {"method": "r²SCAN", "program": "dft", "energy_above_hull_meV_per_atom": 39, "magnetic_order": "none"}, "notes_on_the_results": {"notes": ["The plasma frequency is 5.10 eV in the ab plane and 5.27 along c, with a root mean square of 5.15. On their own k-mesh, these sums have 0.33 states per eV and atom at the Fermi level.", "The resistivity times λ is 17.6 × 10⁻¹⁶ Ω m² in the ab plane and 16.9 along c, with a harmonic mean of 17.3."]}, "run_times": {"this_property": ["r²SCAN single point with band energies, 2 runs (8 atoms, 216 k-points): 14 s (bands at 50 k-points) and 20 s (bands at 108 k-points) on 4 vCPUs (AMD EPYC).", "r²SCAN single point with band energies, 10 runs (8 atoms, 216 k-points): from 9 s (bands at 264 k-points) to 46 s (bands at 2,321 k-points) on 16 vCPUs, summing to 4.0 min.", "BoltzTraP2, band interpolation and Boltzmann transport, 5 runs (8 atoms, 5 bands): from 10 s (50 irreducible k-points) to 28 s (1,738 irreducible k-points) on 4 vCPUs (AMD EPYC), summing to 79 s.", "BoltzTraP2, band interpolation and Boltzmann transport (8 atoms, 5 bands, 4,641 irreducible k-points): 2.1 min on 32 vCPUs (AMD EPYC).", "Together these used 2.3 vCPU-hours."]}}